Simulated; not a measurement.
{"formula": "Cs3Ag2CdBr9", "space_group": "P-3m1", "property": "Bader charges", "method": {"name": "r²SCAN+rVV10, with Bader's analysis of the density", "program": "our DFT code", "known_error": "In our tests on over 100 crystals, our DFT code's and VASP's mean charges of an element differed by 0.01 e in the median, and by about 0.3 e at most, in perchlorates, where our DFT code's match a calculation with all the electrons."}, "notes": ["Sites are numbered by element in the order of the structure's list, and are given only where an element's atoms differ by 0.05 e or more.", "A Bader charge is not an oxidation state: in a salt it's usually smaller, and in an alloy it also counts how the atoms share the space.", "Our own script averages the atoms' charges, and gives any maximum of the density on a bond between two like atoms of a non-metal or metalloid to those atoms.", "Electrons between the atoms, as in an electride, count as an atom's unless the density has a maximum there."], "caution": "The crystal's structure or ground state is in some doubt; see the notes after the results.", "structure": {"cell": {"a": 7.653, "c": 9.383}, "sites": [["Cs", "1a", 0, 0, 0], ["Cs", "2d", "1/3", "2/3", 0.335], ["Ag", "2d", "1/3", "2/3", 0.8387], ["Cd", "1b", 0, 0, 0.5], ["Br", "3e", 0.5, 0, 0], ["Br", "6i", 0.1676, 0.8324, 0.6693]], "relaxed_in": "r²SCAN+rVV10", "starting_structure": "a calculated one from the Alexandria database"}, "values": {"mean_charges_e": {"Cs": 0.86, "Ag": 0.66, "Cd": 1.06, "Br": -0.55}, "charges_of_unlike_sites_e": {"Br1": -0.49, "Br2": -0.58}, "mean_basin_volumes_Å3": {"Cs": 37.5, "Ag": 17.0, "Cd": 16.5, "Br": 34.8}}, "ground_state": {"method": "r²SCAN+rVV10", "program": "our DFT code", "energy_above_hull_meV_per_atom": 22, "magnetic_order": "none"}, "notes_on_the_results": {"notes": ["The remaining notes are on the crystal's structure and ground state.", "The ground state's Fermi level lies about 0.5 eV below a gap of about 1.5 eV, with 2 holes between them for every 15 atoms.", "By the formula's charges, there are holes on its Ag or its anions, which r²SCAN+rVV10 may spread too far. So the real crystal may have moments or a gap, as most other salts with such holes do in our calculations."]}, "run_times": {"this_property": ["Our DFT code, r²SCAN+rVV10 single point with Bader charges (15 atoms, 243 k-points): 22 s on 16 vCPUs (Intel Xeon)."]}}